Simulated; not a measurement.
{"formula": "La3Y2ScTe6", "space_group": "C2/m", "property": "electric field gradients and quadrupole couplings", "method": {"name": "r²SCAN+rVV10", "program": "dft", "known_error": "In our tests on 74 crystals, 83 quadrupole couplings of various elements lay typically 10% from the measured ones, and within 25% four times in five, though small ones can be far off."}, "notes": ["The gradients are for atoms at rest. Vzz is the tensor's principal value of largest size. A coupling is the size of eQVzz/h, for the isotope's tabulated quadrupole moment Q (Stone, IAEA, INDC(NDS)-0833, 2021). A site's number counts its element's sites in the structure's order.", "Spin–orbit coupling is left out, which can move the gradients at and beside Te. In our tests it moved some heavy elements' by next to nothing, and Bi's in Bi₂Se₃ by over half."], "caution": "Some of these results are doubtful; see the notes after them.", "values": {"sites": {"La1": {"Vzz_1e21_V_per_m2": -1.97, "asymmetry": 0.16, "isotope": "139La", "quadrupole_coupling_size_MHz": 9.82, "highest_NQR_line_MHz": 2.1}, "La2": {"Vzz_1e21_V_per_m2": 1.16, "asymmetry": 0.42, "isotope": "139La", "quadrupole_coupling_size_MHz": 5.78, "highest_NQR_line_MHz": 1.21}, "Y": {"Vzz_1e21_V_per_m2": 0.32, "asymmetry": 0.84}, "Sc": {"Vzz_1e21_V_per_m2": -0.37, "asymmetry": 0.11, "Vzz_axis": "along a", "isotope": "45Sc", "quadrupole_coupling_size_MHz": 1.97, "highest_NQR_line_MHz": 0.422}, "Te1": {"Vzz_1e21_V_per_m2": 1.9, "asymmetry": 0.03}, "Te2": {"Vzz_1e21_V_per_m2": null}, "Te3": {"Vzz_1e21_V_per_m2": -2.26, "asymmetry": 0.32}}}, "structure": {"cell": {"a": 19.359, "b": 4.396, "c": 8.898, "beta": 104.31}, "sites": [["La", "2a", 0, 0, 0], ["La", "4i", 0.3301, 0, 0.6642], ["Y", "4i", 0.3337, 0, 0.1672], ["Sc", "2c", 0, 0, 0.5], ["Te", "4i", 0.1576, 0, 0.5899], ["Te", "4i", 0.1703, 0, 0.0741], ["Te", "4i", 0.498, 0, 0.2697]], "relaxed_in": "r²SCAN+rVV10", "starting_structure": "a calculated one from the Alexandria database"}, "ground_state": {"method": "r²SCAN+rVV10", "program": "dft", "energy_above_hull_meV_per_atom": 27, "magnetic_order": "none"}, "notes_on_the_results": {"notes": ["In 10²¹ V/m², Vzz comes out as −0.33 (asymmetry 0.99) at Te2. That isn't given as a value, since it changes much with the k-points.", "At Sc, a coarser mesh of k-points changes the gradient by 10%.", "At La1, La2, Y, Te1 and Te3, a coarser mesh of k-points may change the gradient by up to a quarter, or by 0.04 × 10²¹ V/m² where it is small.", "Where the asymmetry is near 1, Vzz's sign and axis say little."]}, "run_times": {"this_property": ["r²SCAN+rVV10 single point with electric field gradients, 2 runs (12 atoms): 29 s (288 k-points) and 36 s (525 k-points) on 16 vCPUs (AMD EPYC)."]}}